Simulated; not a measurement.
{"formula": "PtAs", "space_group": "P-3m1", "property": "plasma frequency and Fermi velocity", "method": {"name": "r²SCAN", "program": "The DFT code and BoltzTraP2 26.3.1", "known_error": "In our tests on 28 metals, its plasma frequencies missed the measured ones by 13% in the median and were mostly too high, most of all in the magnets Fe and FeSn, at 1.7 and 2.6 times the measured."}, "notes": ["BoltzTraP2 interpolated the bands from 318 irreducible k-points. The sums over the Fermi surface are at 300 K, without spin–orbit coupling. The plasma frequency is Drude's, unscreened. All electrons are taken to have one mean free path λ, which isn't calculated. Correlations that make electrons heavier are left out."], "structure": {"cell": {"a": 3.837, "c": 6.083}, "sites": [["Pt", "2d", "1/3", "2/3", 0.1365], ["As", "2c", 0, 0, 0.2938]], "relaxed_in": "r²SCAN", "starting_structure": "a calculated one from the Alexandria database"}, "values": {"plasma_frequency_eV": 6.84, "rms_fermi_velocity_1e5_m_per_s": 9.83, "resistivity_times_mean_free_path_1e-16_ohm_m2": 10.8, "lowest_plasma_frequency_eV": 5.65, "highest_plasma_frequency_eV": 7.37, "resistivity_times_mean_free_path_along_best_axis_1e-16_ohm_m2": 9.38, "resistivity_times_mean_free_path_along_worst_axis_1e-16_ohm_m2": 15.6}, "ground_state": {"method": "r²SCAN", "program": "dft", "energy_above_hull_meV_per_atom": 54, "magnetic_order": "none"}, "notes_on_the_results": {"notes": ["The plasma frequency is 7.37 eV in the ab plane and 5.65 along c, with a root mean square of 6.84. On their own k-mesh, these sums have 0.36 states per eV and atom at the Fermi level.", "The resistivity times λ is 9.38 × 10⁻¹⁶ Ω m² in the ab plane and 15.6 along c, with a harmonic mean of 10.8."]}, "run_times": {"this_property": ["r²SCAN single point with band energies, 3 runs (4 atoms, 700 k-points): from 13 s (bands at 119 k-points) to 15 s (bands at 320 k-points) on 4 vCPUs (AMD EPYC), summing to 42 s.", "BoltzTraP2, band interpolation and Boltzmann transport, 2 runs (4 atoms, 4 bands): 16 s (119 irreducible k-points) and 18 s (318 irreducible k-points) on 4 vCPUs (AMD EPYC).", "Together these used 5.1 vCPU-minutes."]}}